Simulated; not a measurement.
{"formula": "RbNaSe", "space_group": "P4/nmm", "property": "effective masses", "method": {"name": "r²SCAN+rVV10 without spin–orbit coupling or phonons, as the bare bands' conductivity masses, averaged over each edge's carriers at 300 K", "program": "The DFT code and BoltzTraP2 26.3.1", "known_error": "In our tests against HSE06 with spin–orbit coupling, r²SCAN's mean masses were 8% off for the electrons of 12 semiconductors and 13% off for the holes of nine, which were mostly too light."}, "notes": ["A carrier's mass is the harmonic mean over directions.", "The distance to the next band is the least at one k-point, among the states within 0.1 eV of the edge.", "Spin–orbit coupling splits a degenerate valence top, and can make the holes' density-of-states mass lighter.", "The remaining notes are on the crystal's structure and ground state.", "The gap in r²SCAN+rVV10 is typically 20 to 30% too narrow, by our tests."], "values": {"electron_mass_mₑ": 0.27, "electron_masses_by_direction_mₑ": {"in the ab plane": 0.27, "along c": 0.26}, "electron_density_of_states_mass_mₑ": 0.26, "effective_density_of_conduction_states_at_300_K_per_cm3": 3.4e+18, "conduction_bottom_at": "Γ", "distance_to_the_next_conduction_band_eV": 1.23, "hole_mass_mₑ": 2.0, "hole_masses_by_direction_mₑ": {"in the ab plane": 1.4, "along c": 8.7}, "hole_density_of_states_mass_mₑ": 3.7, "effective_density_of_valence_states_at_300_K_per_cm3": 1.8e+20, "valence_top_at": "Z", "distance_to_the_next_valence_band_eV": 0.0}, "structure": {"origin_choice": 2, "cell": {"a": 4.833, "c": 7.798}, "sites": [["Rb", "2c", 0.25, 0.25, 0.349], ["Na", "2a", 0.75, 0.25, 0], ["Se", "2c", 0.25, 0.25, 0.7911]], "relaxed_in": "r²SCAN+rVV10", "starting_structure": "a calculated one, made by putting other elements into a structure from the Materials Project or the Crystallography Open Database and relaxing it with the learned potential PET-OMat"}, "ground_state": {"method": "r²SCAN+rVV10", "program": "dft", "energy_above_hull_meV_per_atom": 0, "magnetic_order": "none"}, "notes_on_the_results": {"notes": ["Two bands meet at the valence top, to within 5 meV."]}, "run_times": {"this_property": ["r²SCAN+rVV10 single point with band energies, 3 runs (6 atoms, 75 k-points): from 7 s (bands at 1 k-point) to 10 s (bands at 53 k-points) on 4 vCPUs (Intel Xeon), summing to 25 s.", "r²SCAN+rVV10 single point with band energies, 4 runs (6 atoms, 75 k-points): from 3 s (bands at 219 k-points) to 8 s (bands at 320 k-points) on 16 vCPUs, summing to 21 s.", "BoltzTraP2, band interpolation and Boltzmann transport (6 atoms, 6 bands, 433 irreducible k-points): 13 s on 4 vCPUs (Intel Xeon).", "Together these used 8.1 vCPU-minutes."]}}